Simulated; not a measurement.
{"formula": "CaGa2S4", "space_group": "Fddd", "property": "effective masses", "method": {"name": "r²SCAN without spin–orbit coupling or phonons, as the bare bands' conductivity masses, averaged over each edge's carriers at 300 K", "program": "The DFT code and BoltzTraP2 26.3.1", "known_error": "In our tests against HSE06 with spin–orbit coupling, r²SCAN's mean masses were 8% off for the electrons of 12 semiconductors and 13% off for the holes of nine, which were mostly too light."}, "notes": ["A carrier's mass is the harmonic mean over directions.", "The distance to the next band is the least at one k-point, among the states within 0.1 eV of the edge.", "Coordinates of k are in the reciprocal axes of the conventional cell.", "The remaining notes are on the crystal's structure and ground state.", "The gap in r²SCAN is typically 20 to 30% too narrow, by our tests."], "structure": {"origin_choice": 2, "cell": {"a": 12.15, "b": 20.129, "c": 20.23}, "sites": [["Ca", "8a", 0.125, 0.125, 0.125], ["Ca", "8b", 0.125, 0.125, 0.625], ["Ca", "16g", 0.125, 0.125, 0.3728], ["Ga", "32h", 0.0861, 0.3043, 0.2498], ["Ga", "32h", 0.1243, 0.2617, 0.7507], ["S", "32h", 0.0008, 0.3439, 0.4986], ["S", "32h", 0.0015, 0.2502, 0.6653], ["S", "32h", 0.0014, 0.0002, 0.9147], ["S", "32h", 0.0158, 0.0814, 0.7512]], "relaxed_in": "r²SCAN", "starting_structure": "a calculated one from the Materials Project"}, "values": {"electron_mass_mₑ": 0.73, "electron_masses_by_direction_mₑ": {"along c": 0.5, "along a": 0.67, "along b": 1.6}, "electron_density_of_states_mass_mₑ": 1.2, "effective_density_of_conduction_states_at_300_K_per_cm3": 3.2e+19, "conduction_bottom_at": "near k = (0, 0.44, 0)", "distance_to_the_next_conduction_band_eV": 0.16, "hole_mass_mₑ": 0.97, "hole_masses_by_direction_mₑ": {"along c": 0.51, "along b": 1.7, "along a": 1.8}, "hole_density_of_states_mass_mₑ": 1.7, "effective_density_of_valence_states_at_300_K_per_cm3": 5.7e+19, "valence_top_at": "near k = (0, 0.89, 0)", "distance_to_the_next_valence_band_eV": 0.0}, "ground_state": {"method": "r²SCAN", "program": "dft", "energy_above_hull_meV_per_atom": 0, "magnetic_order": "none"}, "run_times": {"this_property": ["r²SCAN single point with band energies, 7 runs (56 atoms, 2×2×2 k-mesh): from 14 s (bands at 2 k-points) to 8.8 min (bands at 320 k-points) on 16 vCPUs (AMD EPYC), summing to 27 min.", "BoltzTraP2, band interpolation and Boltzmann transport (56 atoms, 13 bands, 433 irreducible k-points): 7 s on 4 vCPUs (AMD EPYC).", "Together these used 7.1 vCPU-hours."]}}